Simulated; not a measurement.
{"stack_from_the_bottom_up": "TiSi(010) | 4 atomic planes of Ru(0001) | TiSi(010)", "subject": "The electrical resistance and the adhesion of a thin crystalline layer between two conductors, as at the floor of a via in a chip's wiring.", "series": ["Conductors on both sides of 4 atomic planes of Ru(0001) (what changes is the conductor, and with it the match of the lattices)"], "method": {"structure": "Plane-wave PAW r²SCAN in our DFT code, at 0 K, with a smooth cutoff centred on 450 eV and no spin–orbit coupling. The slab has 232 atoms and 97 Å², with vacuum beyond it and a dipole correction. Its crystals share one plane lattice, at which each bulk was relaxed along the normal. Each lead's outer planes keep that bulk's spacing, and the upper ones move as one block. The rest was relaxed with 10 k-points in the plane and 0.2 eV of Gaussian smearing, without spin.", "search": "The learned potentials PET-MAD-XS and PET-MAD proposed forms, in 1,035 relaxations and short anneals. Those varied each crystal's translation and twin, and the number of each lead's atoms at its face (by whole formula units), which come from or go to its bulk. The first, independent searches ended 0.00 and 0.01 J/m² over PET-MAD's lowest, and others went on from their forms, so a lower one may well exist. r²SCAN relaxed 6 forms, and the lowest that kept both leads' crystals whole is given. The faces, their terminations and orientation, and the repeat were chosen, and not searched. The interfaces were kept sharp, so mixing and reaction weren't tried.", "resistance": "Landauer transmission at zero bias between two semi-infinite perfect crystals, from plane-wave PAW DFT in our DFT code, in r²SCAN, PBEsol and LAK (the meta-GGA of Lebeda, Aschebrock and Kümmel), all on one structure. The junction's potential comes from a slab of 352 atoms, with about 15 Å or more of each crystal, k-points that span 38 Å or more, a Gaussian smearing of 0.1 eV and no search for lower electronic states. Each crystal's potential comes from a bulk run of its own. The plane waves fade out smoothly around 450 eV in r²SCAN, 360 eV in PBEsol and 570 eV in LAK. The conductance per area, G, is averaged over the electrons' energies at 300 K, with the atoms at rest, and is summed over 50 inequivalent k-points in r²SCAN, on a fixed mesh of 12×8. With G₁ and G₂ the perfect crystals' ballistic conductances, the specific resistance is 1/G − (1/G₁ + 1/G₂)/2, a formula that takes the arriving electrons' directions to be randomised. 1 fΩ m² is 10⁻¹⁵ Ω m².", "adhesion": "The work of adhesion parts two materials. A bare lead is left with a perfect, pure face, for which any atoms come from or go to its bulk, and a film stays on its other side. The stack has the same layers from both ends, so only its upper side was parted. Each half keeps the stack's plane lattice, and was shaken and relaxed by r²SCAN, with no search for reconstructions. The energies are single points with 20 k-points and 0.15 eV of smearing, extrapolated to none, each with a search for lower electronic states, which tries other magnetic orders in r²SCAN only. PBEsol and RPBE use r²SCAN's structures, scaled evenly to their own mean volume of the two leads."}, "checks_and_errors": {"resistance": "This method missed its lab check. On sharp joins of 27 pairs of elemental metals, the main method differed from the resistances measured in cold, mostly sputtered multilayers by a factor of 1.8 on average, with 16 too high, and several off by over threefold. A magnet counted by a quarter of the sum of its two spins' resistances. Without the 4 pairs that mix most in those samples the mean factor was 1.6. Where two pairs' measurements differ by over 75%, it ordered them rightly 83% of the time. Through a layer of h-BN it was many orders of magnitude under the one measurement, whose transferred sheet may not have been in clean contact. We found no usable measurement for a conducting liner, a residue or a compound's join. As a second code, SIESTA with TBtrans repeated 88 of our smaller junctions in PBEsol, on the same structures and by the same formula. Of those, 53 had a liner or residue, and 81 were drawn at random. It gave no result on 2 more. It hadn't finished 2 more. Our DFT code's whole resistance differed from SIESTA's by a median 1.9%, and by at most 17%.", "adhesion": "Works of adhesion missed our lab check, on 12 similar pairs, nearly all with Cu. Clean cells at 0 K differed from the measurements, most of which were made hot, by 99% of their size on average (10 too high).", "our_tests_of_these_stacks": "In 12 stacks, longer leads with refined k-points moved the resistance by under 4%, but by 9% through graphene. In eight, denser k-points moved the work by under 1%. Relaxing 4 Å more of each lead moved the work by up to 3%, and the resistance by up to 4% in six joins and by 5, 9 and 21% through three crystalline films. In 11 such stacks drawn at random, a search of twice the effort from another seed found a form over 0.01 J/m² lower once, by 0.08 J/m². The match matters more: Mo(001) | TiN(001) | Mo(001) had about three times the resistance and twice the adhesion with Mo[100] along TiN[110], atom for atom, as with their cube axes aligned, at 8:9 cells. ", "limits": "The film has no vacancies or grain boundaries, and its atoms are at rest, so it lacks a real film's own resistivity, and its resistance needn't rise with its thickness. A real liner is often amorphous, off its formula or oxidised. A small repeat has no widely spaced misfit dislocations, and fixes the crystals' orientation and strain."}, "layers_in_r²SCAN": {"lower TiSi": {"crystal": "FeB type", "axes_of_its_indices_A": [6.5, 3.6, 5.0], "surface_cells": 3, "principal_strains_in_the_plane_percent": [0.2, -1.0], "strain_along_the_normal_percent": 0.4}, "Ru": {"crystal": "hcp", "surface_cells": 15, "principal_strains_in_the_plane_percent": [2.1, -0.5], "height_from_its_lowest_atom_to_its_highest_A": 6.69, "mean_and_largest_distance_of_an_atom_from_its_crystal's_site_A": [0.06, 0.17], "least_angle_between_its_closest_rows_and_those_of_the_crystal_below_deg": 8}, "upper TiSi": {"crystal": "FeB type", "axes_of_its_indices_A": [6.5, 3.6, 5.0], "surface_cells": 3, "principal_strains_in_the_plane_percent": [0.2, -1.0], "strain_along_the_normal_percent": 0.4, "least_angle_between_its_closest_rows_and_those_of_the_crystal_below_deg": 8}, "atoms_added_to_the_lower_and_the_upper_lead's_perfect_face": [2, 2]}, "resistance": {"by_method": {"r²SCAN": {"specific_resistance_fOhm_m2": 7.39, "conductance_per_fOhm_m2": 0.08779, "perfect_crystal's_ballistic_conductance_per_fOhm_m2": 0.25, "percent_of_channels_reflected": 64.9, "change_in_the_resistance_on_every_other_k_point_percent": -5.5}, "PBEsol": {"specific_resistance_fOhm_m2": 7.28, "conductance_per_fOhm_m2": 0.09005, "perfect_crystal's_ballistic_conductance_per_fOhm_m2": 0.262, "percent_of_channels_reflected": 65.6, "program's_estimate_of_the_k_sum's_error_in_the_conductance_percent": 1.0}, "LAK": {"specific_resistance_fOhm_m2": 7.53, "conductance_per_fOhm_m2": 0.08637, "perfect_crystal's_ballistic_conductance_per_fOhm_m2": 0.247, "percent_of_channels_reflected": 65.0, "change_in_the_resistance_on_every_other_k_point_percent": -1.2}}, "range_across_methods_as_percent_of_their_mean": 3.3, "what_it_adds_to_a_via_of_10_by_10_nm_in_r²SCAN_ohm": 73.9}, "adhesion": {"Ru | upper TiSi": {"work_of_adhesion_J_m2": {"r²SCAN": 4.25, "PBEsol": 4.58, "RPBE": 3.62}, "work_functions_of_the_parted_faces_in_r²SCAN_eV": {"lower half": 4.95, "upper half": 3.94}}}, "other_low_forms": [{"r²SCAN_energy_over_the_given_form_J_m2": 0.01, "r²SCAN_specific_resistance_fOhm_m2": 8.44}], "with_copper_for_comparison": {"Cu(111) | 4 atomic planes of Ru(0001) | Cu(111)": {"specific_resistance_fOhm_m2": {"r²SCAN": 1.09, "PBEsol": 1.11, "LAK": 1.06}, "work_of_adhesion_J_m2": {"r²SCAN": 3.29, "PBEsol": 3.53, "RPBE": 2.54}}}, "bonds_and_charges_in_r²SCAN": {"lower TiSi | Ru": {"spacing_of_the_two_first_layers_A": 2.08, "their_ranges_of_heights_A": [0.61, 0.27], "pairs_of_the_two_materials": {"Si-Ru": {"shortest_A": 2.32, "within_3.07_A": {"per_nm2": 21.7, "mean_A": 2.49}}, "Ti-Ru": {"shortest_A": 2.33, "within_3.48_A": {"per_nm2": 23.8, "mean_A": 2.83}}}, "atoms_at_the_interface": {"lower TiSi": {"Ti": {"atoms": 7, "mean_bader_charge_e": 1.26, "mean_hirshfeld_moment_muB": 0.0}, "Si": {"atoms": 7, "mean_bader_charge_e": -0.4, "mean_hirshfeld_moment_muB": 0.0}}, "Ru": {"Ru": {"atoms": 15, "mean_bader_charge_e": -0.34, "mean_hirshfeld_moment_muB": 0.0}}}}, "Ru | upper TiSi": {"spacing_of_the_two_first_layers_A": 2.08, "their_ranges_of_heights_A": [0.27, 0.61], "pairs_of_the_two_materials": {"Ru-Si": {"shortest_A": 2.32, "within_3.07_A": {"per_nm2": 21.7, "mean_A": 2.49}}, "Ru-Ti": {"shortest_A": 2.33, "within_3.48_A": {"per_nm2": 23.8, "mean_A": 2.83}}}, "atoms_at_the_interface": {"Ru": {"Ru": {"atoms": 15, "mean_bader_charge_e": -0.34, "mean_hirshfeld_moment_muB": 0.0}}, "upper TiSi": {"Ti": {"atoms": 7, "mean_bader_charge_e": 1.26, "mean_hirshfeld_moment_muB": 0.0}, "Si": {"atoms": 7, "mean_bader_charge_e": -0.4, "mean_hirshfeld_moment_muB": 0.0}}}}, "the leads' deeper relaxed planes": {"lower TiSi": {"Ti": {"atoms": 18, "mean_bader_charge_e": 1.25, "mean_hirshfeld_moment_muB": 0.0}, "Si": {"atoms": 18, "mean_bader_charge_e": -1.31, "mean_hirshfeld_moment_muB": 0.0}}, "upper TiSi": {"Ti": {"atoms": 18, "mean_bader_charge_e": 1.25, "mean_hirshfeld_moment_muB": 0.0}, "Si": {"atoms": 18, "mean_bader_charge_e": -1.31, "mean_hirshfeld_moment_muB": 0.0}}}, "net_bader_charge_e_per_nm2": {"lower TiSi": 5.1, "Ru": -10.2, "upper TiSi": 5.1}}, "notes": ["r²SCAN found moments of up to 0.4 μB in the stack, 0.4 μB in the lower half and 0.4 μB in the upper half, counting the slab's far faces. The other methods' single points lost them, so those moments may be an artefact of r²SCAN."], "structure": {"about": "The relaxed slab. Its first 36 atoms and its next 36 are perfect crystal, which the lower and the upper lead continue.", "cell_A": [[8.1704, 0.0, 0.0], [-1.0572, 11.8218, 0.0], [0.0, 0.0, 47.0]], "atoms_A": [["Si", 3.383, 9.074, 10.144], ["Si", 1.365, 1.193, 10.144], ["Si", 6.459, 5.134, 10.144], ["Si", 0.184, 7.939, 10.144], ["Si", 6.336, 0.058, 10.144], ["Si", 3.26, 3.998, 10.144], ["Ti", 4.305, 6.527, 10.144], ["Ti", 1.229, 10.467, 10.144], ["Ti", 7.381, 2.586, 10.144], ["Ti", 1.009, 5.514, 10.144], ["Ti", 6.103, 9.455, 10.144], ["Ti", 4.085, 1.574, 10.144], ["Si", -0.376, 4.348, 8.322], ["Si", 4.719, 8.289, 8.322], ["Si", 2.7, 0.408, 8.322], ["Si", 2.824, 5.484, 8.322], ["Si", -0.252, 9.424, 8.322], ["Si", 5.899, 1.543, 8.322], ["Ti", 6.873, 6.896, 8.322], ["Ti", 3.797, 10.837, 8.322], ["Ti", 1.778, 2.955, 8.322], ["Ti", 1.999, 7.908, 8.322], ["Ti", 8.15, 0.027, 8.322], ["Ti", 5.074, 3.968, 8.322], ["Si", 3.383, 9.074, 6.5], ["Si", 1.365, 1.193, 6.5], ["Si", 6.459, 5.134, 6.5], ["Si", 0.184, 7.939, 6.5], ["Si", 6.336, 0.058, 6.5], ["Si", 3.26, 3.998, 6.5], ["Ti", 4.305, 6.527, 6.5], ["Ti", 1.229, 10.467, 6.5], ["Ti", 7.381, 2.586, 6.5], ["Ti", 1.009, 5.514, 6.5], ["Ti", 6.103, 9.455, 6.5], ["Ti", 4.085, 1.574, 6.5], ["Ti", 6.023, 6.72, 35.748], ["Ti", 2.947, 10.66, 35.748], ["Ti", 0.928, 2.779, 35.748], ["Ti", 2.726, 5.707, 35.748], ["Ti", -0.349, 9.648, 35.748], ["Ti", 5.802, 1.767, 35.748], ["Si", 6.848, 4.295, 35.748], ["Si", 3.772, 8.236, 35.748], ["Si", 1.753, 0.355, 35.748], ["Si", 3.648, 3.16, 35.748], ["Si", 0.572, 7.1, 35.748], ["Si", 5.667, 11.041, 35.748], ["Ti", 5.033, 4.326, 37.57], ["Ti", 1.957, 8.267, 37.57], ["Ti", 8.109, 0.385, 37.57], ["Ti", 0.159, 5.338, 37.57], ["Ti", 5.253, 9.279, 37.57], ["Ti", 3.235, 1.398, 37.57], ["Si", 4.208, 6.75, 37.57], ["Si", 1.132, 10.691, 37.57], ["Si", 7.284, 2.81, 37.57], ["Si", 7.407, 7.886, 37.57], ["Si", 5.389, 0.005, 37.57], ["Si", 2.313, 3.945, 37.57], ["Ti", 6.023, 6.72, 39.392], ["Ti", 2.947, 10.66, 39.392], ["Ti", 0.928, 2.779, 39.392], ["Ti", 2.726, 5.707, 39.392], ["Ti", -0.349, 9.648, 39.392], ["Ti", 5.802, 1.767, 39.392], ["Si", 6.848, 4.295, 39.392], ["Si", 3.772, 8.236, 39.392], ["Si", 1.753, 0.355, 39.392], ["Si", 3.648, 3.16, 39.392], ["Si", 0.572, 7.1, 39.392], ["Si", 5.667, 11.041, 39.392], ["Ru", 3.307, 6.467, 19.748], ["Ru", 0.577, 6.492, 19.792], ["Ru", 5.997, 6.47, 19.826], ["Ru", 4.761, 8.831, 19.728], ["Ru", 2.022, 8.972, 19.825], ["Ru", -0.697, 8.911, 19.729], ["Ru", 6.122, 11.177, 19.797], ["Ru", 3.389, 11.263, 19.601], ["Ru", 0.718, 11.25, 19.83], ["Ru", 0.418, 1.788, 19.827], ["Ru", 5.888, 1.748, 19.651], ["Ru", 3.188, 1.786, 19.757], ["Ru", 1.872, 4.164, 19.853], ["Ru", 7.382, 4.152, 19.694], ["Ru", 4.7, 4.152, 19.869], ["Ru", 4.657, 7.286, 21.88], ["Ru", 1.945, 7.29, 21.93], ["Ru", 7.391, 7.316, 21.917], ["Ru", 6.113, 9.636, 21.886], ["Ru", 3.421, 9.687, 21.859], ["Ru", 0.649, 9.671, 21.91], ["Ru", 0.393, 0.208, 21.926], ["Ru", 5.831, 0.221, 21.85], ["Ru", 3.16, 0.207, 21.862], ["Ru", 1.826, 2.576, 21.934], ["Ru", 7.255, 2.595, 21.894], ["Ru", 4.572, 2.549, 21.898], ["Ru", 3.255, 4.934, 21.919], ["Ru", 0.523, 4.945, 21.95], ["Ru", 6.028, 4.945, 21.955], ["Ru", 3.305, 6.504, 23.984], ["Ru", 0.534, 6.488, 24.034], ["Ru", 6.012, 6.538, 24.008], ["Ru", 4.734, 8.859, 23.977], ["Ru", 2.01, 8.885, 23.964], ["Ru", -0.702, 8.889, 24.014], ["Ru", 6.097, 11.23, 23.939], ["Ru", 3.431, 11.23, 23.944], ["Ru", 0.699, 11.241, 23.974], ["Ru", 0.439, 1.804, 23.995], ["Ru", 5.927, 1.758, 23.999], ["Ru", 3.185, 1.777, 23.96], ["Ru", 1.851, 4.146, 24.031], ["Ru", 7.351, 4.132, 24.043], ["Ru", 4.619, 4.145, 23.967], ["Ru", 4.651, 7.264, 26.165], ["Ru", 1.932, 7.203, 26.068], ["Ru", 7.364, 7.343, 26.165], ["Ru", 6.128, 9.704, 26.068], ["Ru", 3.378, 9.683, 26.101], ["Ru", 0.648, 9.708, 26.145], ["Ru", 0.312, 0.201, 26.024], ["Ru", 5.8, 0.201, 26.199], ["Ru", 3.14, 0.189, 26.041], ["Ru", 1.824, 2.567, 26.136], ["Ru", 7.295, 2.605, 26.243], ["Ru", 4.594, 2.565, 26.067], ["Ru", 3.236, 4.925, 26.064], ["Ru", 0.566, 4.912, 26.292], ["Ru", 6.003, 4.998, 26.096], ["Ti", 5.96, 6.633, 28.481], ["Ti", 3.048, 10.919, 28.412], ["Ti", 0.899, 2.778, 28.498], ["Ti", 2.748, 5.918, 28.414], ["Ti", -0.509, 9.419, 28.427], ["Ti", 5.913, 1.825, 28.47], ["Si", 7.035, 4.29, 28.2], ["Si", 4.815, 8.909, 27.933], ["Si", 3.366, 1.766, 27.899], ["Si", 4.589, 4.156, 27.898], ["Si", 0.39, 6.86, 28.194], ["Si", 5.893, 11.254, 28.173], ["Ti", 5.085, 4.378, 30.328], ["Ti", 1.867, 8.214, 30.32], ["Ti", 8.097, 0.396, 30.354], ["Ti", 0.189, 5.306, 30.223], ["Ti", 5.284, 9.318, 30.332], ["Ti", 3.215, 1.359, 30.34], ["Si", 4.176, 6.865, 30.264], ["Si", 1.084, 10.728, 30.188], ["Si", 7.3, 2.862, 30.305], ["Si", 7.397, 7.79, 30.297], ["Si", 5.48, 0.025, 30.295], ["Si", 2.435, 3.96, 30.173], ["Ti", 5.996, 6.719, 32.123], ["Ti", 2.943, 10.68, 32.08], ["Ti", 0.961, 2.798, 32.093], ["Ti", 2.733, 5.711, 32.093], ["Ti", -0.342, 9.623, 32.097], ["Ti", 5.818, 1.786, 32.122], ["Si", 6.881, 4.315, 32.115], ["Si", 3.75, 8.253, 32.096], ["Si", 1.744, 0.33, 32.109], ["Si", 3.651, 3.176, 32.074], ["Si", 0.54, 7.053, 32.113], ["Si", 5.681, 11.048, 32.13], ["Ti", 5.035, 4.33, 33.911], ["Ti", 1.942, 8.259, 33.91], ["Ti", 8.108, 0.39, 33.936], ["Ti", 0.168, 5.33, 33.937], ["Ti", 5.247, 9.276, 33.92], ["Ti", 3.233, 1.399, 33.91], ["Si", 4.194, 6.757, 33.927], ["Si", 1.133, 10.691, 33.921], ["Si", 7.298, 2.819, 33.928], ["Si", 7.404, 7.882, 33.931], ["Si", 5.386, 0.004, 33.928], ["Si", 2.329, 3.948, 33.92], ["Ti", 1.465, 0.164, 28.053], ["Si", 2.076, 8.635, 27.887], ["Ti", 6.164, 9.542, 17.413], ["Ti", 0.906, 5.255, 17.482], ["Ti", 4.112, 1.575, 17.395], ["Ti", 1.206, 10.257, 17.48], ["Ti", 4.464, 6.756, 17.466], ["Ti", 7.269, 2.528, 17.423], ["Si", 6.147, 0.063, 17.693], ["Si", 7.31, 7.266, 17.961], ["Si", 1.645, 2.588, 17.995], ["Si", 0.422, 0.197, 17.995], ["Si", 3.564, 9.315, 17.7], ["Si", 6.232, 4.922, 17.72], ["Ti", 7.04, 11.797, 15.566], ["Ti", 2.087, 7.961, 15.573], ["Ti", 5.085, 3.958, 15.54], ["Ti", 3.765, 10.869, 15.671], ["Ti", 6.841, 6.857, 15.561], ["Ti", 1.797, 2.994, 15.554], ["Si", -0.222, 9.31, 15.629], ["Si", 2.871, 5.447, 15.706], ["Si", 5.882, 1.492, 15.588], ["Si", 4.727, 8.385, 15.596], ["Si", 7.702, 4.329, 15.598], ["Si", 2.576, 0.394, 15.721], ["Ti", 6.129, 9.456, 13.77], ["Ti", 1.012, 5.495, 13.814], ["Ti", 4.051, 1.555, 13.8], ["Ti", 1.222, 10.464, 13.8], ["Ti", 4.297, 6.552, 13.796], ["Ti", 7.364, 2.567, 13.771], ["Si", 6.301, 0.038, 13.778], ["Si", 0.205, 7.922, 13.797], ["Si", 3.268, 4.023, 13.784], ["Si", 1.361, 1.177, 13.819], ["Si", 3.414, 9.122, 13.78], ["Si", 6.444, 5.127, 13.763], ["Ti", 8.147, 0.023, 11.982], ["Ti", 2.013, 7.916, 11.983], ["Ti", 5.075, 3.963, 11.957], ["Ti", 3.787, 10.845, 11.956], ["Ti", 6.878, 6.899, 11.973], ["Ti", 1.779, 2.954, 11.983], ["Si", -0.239, 9.418, 11.966], ["Si", 2.822, 5.484, 11.972], ["Si", 5.885, 1.534, 11.965], ["Si", 4.721, 8.293, 11.962], ["Si", -0.374, 4.349, 11.965], ["Si", 2.683, 0.405, 11.973], ["Ti", 3.547, 4.189, 17.84], ["Si", 1.879, 7.54, 18.007]]}, "run_times": ["r²SCAN relaxation of a bulk crystal, in our DFT code (8 atoms): 16 s on 16 vCPUs (AMD EPYC).", "r²SCAN relaxation of a bulk crystal, in our DFT code (2 atoms): 7 s on 8 vCPUs (AMD EPYC).", "r²SCAN relaxation of the bulk crystals on their common plane lattice, in our DFT code (8 atoms): 88 s on 16 vCPUs (AMD EPYC).", "search for the stack's forms with the learned potentials PET-MAD-XS and PET-MAD, 4 runs (232 atoms): 987 to 2,046 s each on 16 vCPUs (AMD EPYC, Intel Xeon).", "r²SCAN relaxation of the stack, in our DFT code, 6 runs (228 to 234 atoms): 46 to 66 s each on one H100.", "r²SCAN single point of a strained bulk crystal, in our DFT code (8 atoms): 60 s on 16 vCPUs (AMD EPYC).", "r²SCAN single point, in our DFT code, 3 runs (146 to 232 atoms): 180 to 350 s each on one H100.", "r²SCAN relaxation of one of the parted halves, in our DFT code (146 atoms): 25 s on one H100.", "PBEsol relaxation of a bulk crystal, in our DFT code (8 atoms): 16 s on 16 vCPUs (AMD EPYC).", "PBEsol single point, in our DFT code, 3 runs (84 to 232 atoms): 19 to 51 s each on one H100.", "RPBE relaxation of a bulk crystal, in our DFT code (8 atoms): 41 s on 16 vCPUs (Intel Xeon).", "RPBE single point, in our DFT code, 3 runs (84 to 232 atoms): 27 to 70 s each on one H100.", "r²SCAN relaxation of one of the parted halves, in our DFT code (84 atoms): 123 s on 16 vCPUs (AMD EPYC).", "r²SCAN single point, in our DFT code (84 atoms): 2,599 s on 16 vCPUs (AMD EPYC).", "PBEsol single point of a strained bulk crystal, in our DFT code (8 atoms): 58 s on 16 vCPUs (Intel Xeon).", "RPBE single point of a strained bulk crystal, in our DFT code (8 atoms): 41 s on 16 vCPUs (AMD EPYC).", "r²SCAN transmission in our DFT code, 2 runs (352 atoms): 174 to 183 s each on one H100.", "PBEsol transmission in our DFT code, 2 runs (352 atoms): 141 to 1,288 s each on one H100.", "LAK transmission in our DFT code (352 atoms): 248 s on one H100."]}